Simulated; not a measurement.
{"formula": "Zr2NbPt", "space_group": "Ama2", "property": "Bader charges", "method": {"name": "r²SCAN, with Bader's analysis of the density", "program": "our DFT code", "known_error": "In our tests on over 100 crystals, our DFT code's and VASP's mean charges of an element differed by 0.01 e in the median, and by about 0.3 e at most, in perchlorates, where our DFT code's match a calculation with all the electrons."}, "notes": ["Sites are numbered by element in the order of the structure's list, and are given only where an element's atoms differ by 0.05 e or more.", "A Bader charge is not an oxidation state: in a salt it's usually smaller, and in an alloy it also counts how the atoms share the space.", "Our own script averages the atoms' charges, and gives any maximum of the density on a bond between two like atoms of a non-metal or metalloid to those atoms.", "Electrons between the atoms, as in an electride, count as an atom's unless the density has a maximum there.", "The values leave out spin–orbit coupling."], "structure": {"cell": {"a": 5.373, "b": 7.546, "c": 7.536}, "sites": [["Zr", "4a", 0, 0, 0], ["Zr", "4b", 0.25, 0.1253, 0.3795], ["Nb", "4b", 0.25, 0.3776, 0.1284], ["Pt", "4b", 0.25, 0.2501, 0.7527]], "relaxed_in": "r²SCAN", "starting_structure": "a calculated one from the Open Quantum Materials Database"}, "values": {"mean_charges_e": {"Zr": 1.08, "Nb": 0.29, "Pt": -2.44}, "charges_of_unlike_sites_e": {"Zr1": 1.01, "Zr2": 1.15}, "mean_basin_volumes_Å3": {"Zr": 15.3, "Nb": 18.4, "Pt": 27.3}}, "ground_state": {"method": "r²SCAN", "program": "our DFT code", "energy_above_hull_meV_per_atom": 60, "magnetic_order": "none"}, "run_times": {"this_property": ["Our DFT code, r²SCAN single point with Bader charges (8 atoms, 600 k-points): 67 s on 4 vCPUs (Intel Xeon)."]}}